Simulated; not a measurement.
{"material": "amorphous SiO₂/largely crystalline HfO₂ with an oxide layer of 75% P and 25% Zr", "family": "dipole layers between amorphous silica and largely crystalline hafnia", "design": {"dopant": "Zr", "codopant": "P", "share": 75}, "added_cations_1e14_per_cm2": {"P": 5.44, "Zr": 1.81}, "method": "Learned potentials made this structure. NEP89 quenched the two films, and PET-MAD relaxed them, and then, with every mass set to 25 u, melted the middle of the stack at 5000 K, held it at 3200 K for 4.5 ps, cooled it to 1400 K in 9 ps and then to 100 K, and relaxed it. r²SCAN at 500 eV (PAW, Γ point, dipole correction) then relaxed it for up to 12 steps, towards 0.12 eV/Å. Atoms tagged 0 stayed where the potentials put them, and those tagged 2 moved as one body. The undoped stacks' and crystalline oxides' values were calculated beforehand in the DFT code, with the same PAW files. A threshold shift is the vacuum step of a blank, which is the same stack with a layer of HfO₂, less this stack's. In trials with P alone, no chain of bonds joined the silica to the hafnia in 3 of 16 cells. The shift of such a cell is that of two separate faces with the oxide between them, and not of a bonded gate stack.", "check_against_measurements": "This method missed its check: for six elements, differences between mean shifts were 0.32 V off, where 0.25 was allowed and predicting no change gives 0.44. That supports a large change's direction, and not its size. The other quantities are unchecked. No measured shift was compared for P. No measured shift was compared for Zr.", "limits": "There is no silicon channel, gate metal or fixed charge, and the layer was put at the interface by hand. The potentials have no explicit long-range electrostatics. PET-MAD's energies favour large dipoles more than r²SCAN's do, so it probably exaggerates differences between layers. The slab's free faces can set its gap. The melt's height is fixed by an assumed volume for each oxide, which the added thickness mostly repeats.", "note": "This is one small glass. Its step scatters from glass to glass by 0.6 to 1.2 V, depending on the layer, so only the mean of many is a prediction. A state's shares are as the DFT code divides it among the atoms, and another division would give other shares.", "zero_of_the_shifts": "The blank only adds HfO₂ to HfO₂, which should shift nothing, yet its vacuum step lies 0.26 ± 0.05 V from that of the stack with no layer, for an unknown cause. So the zero of these shifts is unsure by about that much, and those from the blank were mostly more negative than the measured ones.", "threshold_shift_of_all_cells_V": {"mean": -0.471, "standard_error": 0.108, "cells": 128, "mean_from_the_stack_with_no_layer": -0.206}, "r2SCAN": {"vacuum_step_hafnia_less_silica_eV": -0.564, "slab_gap_eV": 4.331, "highest_filled_state_shares": {"Si": 0.0, "O": 0.96, "Hf": 0.04, "P": 0.0, "Zr": 0.0}, "lowest_empty_state_shares": {"Si": 0.0, "O": 0.32, "Hf": 0.22, "P": 0.02, "Zr": 0.43}, "threshold_shift_V": -1.215, "largest_force_left_eV_per_angstrom": 0.115, "dopants": {"P": {"effective_coordination_number": 3.91, "oxygen_bond_angstrom": 1.536, "share_of_its_oxygens_on_Si": 0.14, "share_of_its_oxygens_on_Hf": 0.55}, "Zr": {"effective_coordination_number": 5.01, "oxygen_bond_angstrom": 2.072, "share_of_its_oxygens_on_Si": 0.08, "share_of_its_oxygens_on_Hf": 0.5}}, "Si_O_Si_bridges": 46, "oxygens_on_one_Si": 4, "O_O_bonds": 0}, "structure_from_the_learned_potentials": {"cell_angstrom": [10.5, 10.5, 30.0], "elements": "Si O O Si O O O O O O O O O O Si O O O O Si O Si O Si O O O Si O O Si O Si Si O O O O O Si O O Si Si Si Si Si O O O O O O Si Si O O O Si Si Si Si O O O O O O Si Si O O O O O Hf O O Hf Hf O O O Hf Hf O Hf O Hf O O Hf O O O O O O O O O O Hf Hf O Hf O Hf Hf Hf O O Hf O O O O O O O O Hf O O O O O O Hf O O Hf O Hf Hf O Hf O Hf Hf Hf O O O O O O P O P O O O O O O O O O Zr O O O P P O P O P O Zr", "tags": "011000001100101101111111010100100110011011101011111001101100001100000110122221121212221222111222221221211121111121112211121121211222111122212122111111111111111111111111111", "positions_angstrom": [[5.218, 5.362, 7.911], [1.212, 5.801, 11.383], [8.096, 3.862, 9.158], [4.324, 3.213, 6.022], [1.137, 1.319, 5.838], [6.629, 0.207, 6.04], [0.399, 10.289, 7.992], [4.559, 6.758, 7.352], [2.595, 3.869, 10.08], [2.938, 0.99, 12.937], [2.836, 3.386, 5.38], [2.194, 7.564, 6.568], [0.83, 8.053, 9.83], [7.838, 1.337, 8.158], [1.477, 3.004, 9.288], [9.503, 6.057, 9.937], [4.456, 1.588, 6.151], [8.984, 9.141, 9.61], [5.967, 7.028, 11.745], [10.424, 1.249, 11.095], [5.435, 5.521, 9.505], [4.451, 9.799, 9.332], [3.816, 0.24, 10.504], [6.33, 2.763, 11.826], [0.028, 6.51, 5.419], [10.168, 10.225, 11.532], [10.154, 7.907, 7.573], [0.152, 6.864, 10.768], [5.563, 3.87, 5.146], [4.366, 4.037, 7.444], [2.744, 2.456, 13.717], [4.326, 9.26, 6.199], [7.028, 4.199, 5.848], [9.412, 4.78, 8.981], [9.729, 7.698, 11.816], [3.38, 8.829, 8.564], [7.637, 2.713, 6.056], [5.591, 8.883, 10.023], [0.064, 1.992, 12.547], [1.472, 2.885, 6.116], [3.776, 5.673, 11.555], [7.546, 9.201, 11.813], [6.035, 8.647, 11.557], [0.607, 7.782, 6.25], [2.465, 4.748, 11.456], [0.201, 0.11, 6.371], [9.058, 9.064, 11.253], [6.021, 4.341, 11.793], [1.328, 2.242, 14.596], [9.09, 10.212, 18.96], [5.041, 9.606, 12.481], [1.792, 2.91, 7.708], [9.182, 0.542, 6.059], [5.328, 5.657, 11.123], [7.922, 2.281, 9.443], [9.522, 5.233, 7.469], [6.597, 2.186, 10.345], [1.19, 1.626, 10.147], [10.381, 8.952, 8.805], [7.81, 1.194, 6.556], [5.103, 0.162, 6.592], [3.623, 8.076, 7.138], [0.123, 3.836, 9.418], [9.105, 1.755, 10.374], [5.194, 0.178, 8.2], [0.514, 9.245, 5.535], [6.644, 5.122, 7.143], [0.252, 3.848, 5.643], [9.777, 5.136, 5.882], [4.227, 0.492, 12.068], [2.432, 3.681, 12.677], [8.309, 4.967, 5.16], [3.541, 5.634, 19.167], [5.415, 8.489, 23.029], [5.416, 5.77, 22.845], [1.918, 7.024, 24.427], [1.917, 5.771, 22.845], [5.159, 2.446, 20.125], [6.976, 9.272, 15.43], [5.413, 1.769, 24.418], [9.875, 7.006, 16.768], [3.663, 0.476, 24.783], [2.213, 2.391, 19.585], [7.164, 9.607, 23.315], [0.165, 4.362, 23.333], [1.912, 3.244, 23.036], [5.144, 6.064, 20.741], [7.161, 2.916, 24.853], [8.912, 1.769, 24.421], [8.914, 3.247, 23.04], [9.315, 2.268, 14.652], [2.146, 6.036, 20.748], [7.518, 1.845, 20.63], [7.164, 8.171, 24.849], [1.908, 0.52, 22.832], [8.919, 5.775, 22.851], [8.911, 0.522, 22.832], [1.917, 8.491, 23.029], [3.617, 7.212, 21.317], [0.162, 2.916, 24.854], [5.413, 0.518, 22.831], [3.517, 7.136, 14.295], [3.664, 4.359, 23.325], [1.755, 0.589, 20.66], [5.958, 7.405, 19.612], [7.138, 3.472, 19.432], [3.666, 8.172, 24.848], [9.918, 6.2, 18.525], [3.83, 3.509, 19.097], [0.283, 3.317, 19.362], [5.709, 10.409, 18.824], [3.62, 4.472, 21.17], [5.416, 7.023, 24.428], [5.77, 0.197, 16.334], [3.663, 10.423, 21.015], [1.0, 7.512, 13.969], [7.161, 0.474, 24.788], [3.668, 5.727, 24.8], [5.76, 7.798, 14.869], [1.128, 10.389, 18.823], [0.218, 9.843, 21.256], [3.666, 9.607, 23.311], [6.734, 4.672, 20.973], [3.364, 4.134, 17.144], [7.166, 5.728, 24.805], [8.586, 8.52, 14.605], [8.916, 8.494, 23.037], [8.79, 7.375, 19.56], [9.009, 0.544, 20.843], [5.415, 3.243, 23.034], [0.173, 5.728, 24.808], [1.911, 1.769, 24.42], [0.549, 4.665, 20.878], [5.551, 0.66, 20.761], [7.365, 8.62, 19.158], [7.417, 8.701, 17.199], [0.166, 9.609, 23.313], [0.16, 0.474, 24.788], [8.918, 7.026, 24.433], [2.425, 5.976, 17.464], [7.164, 4.361, 23.33], [1.269, 6.914, 19.084], [3.662, 2.917, 24.849], [0.17, 8.172, 24.847], [8.946, 4.295, 18.942], [7.201, 9.778, 21.054], [5.17, 1.787, 12.331], [0.086, 1.508, 14.04], [7.514, 0.558, 14.378], [5.776, 0.957, 17.647], [10.168, 1.763, 18.028], [4.263, 6.846, 16.715], [0.013, 1.855, 20.795], [0.092, 0.05, 14.255], [1.913, 7.792, 16.209], [5.233, 5.338, 15.008], [5.734, 4.197, 18.182], [4.52, 1.876, 17.585], [7.608, 2.55, 12.852], [5.029, 3.6, 16.169], [7.0, 1.826, 17.889], [1.971, 5.518, 15.376], [3.936, 2.761, 14.716], [4.75, 6.753, 15.291], [7.746, 2.038, 14.338], [10.228, 10.063, 16.774], [10.317, 0.247, 18.112], [0.928, 4.667, 18.02], [2.052, 6.954, 14.899], [6.924, 2.906, 15.241], [10.276, 8.495, 15.476]]}, "structure_after_r2SCAN": {"cell_angstrom": [10.5, 10.5, 30.0], "elements": "Si O O Si O O O O O O O O O O Si O O O O Si O Si O Si O O O Si O O Si O Si Si O O O O O Si O O Si Si Si Si Si O O O O O O Si Si O O O Si Si Si Si O O O O O O Si Si O O O O O Hf O O Hf Hf O O O Hf Hf O Hf O Hf O O Hf O O O O O O O O O O Hf Hf O Hf O Hf Hf Hf O O Hf O O O O O O O O Hf O O O O O O Hf O O Hf O Hf Hf O Hf O Hf Hf Hf O O O O O O P O P O O O O O O O O O Zr O O O P P O P O P O Zr", "tags": "011000001100101101111111010100100110011011101011111001101100001100000110122221121212221222111222221221211121111121112211121121211222111122212122111111111111111111111111111", "positions_angstrom": [[5.218, 5.362, 7.911], [1.161, 5.821, 11.399], [8.082, 3.876, 9.145], [4.324, 3.213, 6.022], [1.137, 1.319, 5.838], [6.629, 0.207, 6.04], [0.399, 10.289, 7.992], [4.559, 6.758, 7.352], [2.569, 3.916, 10.063], [2.933, 1.078, 12.953], [2.836, 3.386, 5.38], [2.194, 7.564, 6.568], [0.82, 8.06, 9.834], [7.838, 1.337, 8.158], [1.462, 3.026, 9.287], [9.476, 6.079, 9.932], [4.456, 1.588, 6.151], [8.994, 9.172, 9.614], [5.946, 7.083, 11.744], [10.4, 1.29, 11.091], [5.439, 5.558, 9.495], [4.434, 9.82, 9.338], [3.79, 0.278, 10.496], [6.287, 2.836, 11.787], [0.028, 6.51, 5.419], [10.15, 10.273, 11.559], [10.154, 7.907, 7.573], [0.115, 6.888, 10.776], [5.563, 3.87, 5.146], [4.366, 4.037, 7.444], [2.757, 2.559, 13.717], [4.326, 9.26, 6.199], [7.028, 4.199, 5.848], [9.396, 4.794, 8.985], [9.692, 7.732, 11.811], [3.38, 8.829, 8.564], [7.637, 2.713, 6.056], [5.574, 8.92, 10.032], [0.05, 2.112, 12.498], [1.472, 2.885, 6.116], [3.725, 5.784, 11.482], [7.527, 9.26, 11.802], [6.015, 8.704, 11.569], [0.607, 7.782, 6.25], [2.446, 4.812, 11.43], [0.201, 0.11, 6.371], [9.043, 9.112, 11.263], [5.934, 4.401, 11.776], [1.313, 2.399, 14.563], [9.111, 10.565, 18.955], [5.021, 9.677, 12.475], [1.792, 2.91, 7.708], [9.182, 0.542, 6.059], [5.289, 5.73, 11.107], [7.896, 2.296, 9.437], [9.522, 5.233, 7.469], [6.55, 2.24, 10.311], [1.168, 1.646, 10.134], [10.381, 8.952, 8.805], [7.81, 1.194, 6.556], [5.103, 0.162, 6.592], [3.623, 8.076, 7.138], [0.105, 3.847, 9.409], [9.067, 1.762, 10.373], [5.194, 0.178, 8.2], [0.514, 9.245, 5.535], [6.644, 5.122, 7.143], [0.252, 3.848, 5.643], [9.777, 5.136, 5.882], [4.201, 0.556, 12.062], [2.462, 3.76, 12.653], [8.309, 4.967, 5.16], [3.561, 5.976, 19.14], [5.408, 8.855, 23.028], [5.41, 6.136, 22.843], [1.912, 7.391, 24.425], [1.911, 6.137, 22.843], [5.153, 2.782, 20.109], [6.954, 9.532, 15.452], [5.406, 2.135, 24.417], [9.888, 7.275, 16.783], [3.657, 0.842, 24.781], [2.217, 2.724, 19.586], [7.158, 9.973, 23.314], [0.159, 4.728, 23.331], [1.906, 3.61, 23.035], [5.142, 6.429, 20.742], [7.155, 3.283, 24.851], [8.905, 2.135, 24.419], [8.908, 3.614, 23.038], [9.305, 2.495, 14.594], [2.154, 6.38, 20.736], [7.519, 2.192, 20.595], [7.157, 8.537, 24.847], [1.902, 0.887, 22.83], [8.912, 6.142, 22.85], [8.905, 0.888, 22.83], [1.91, 8.857, 23.027], [3.61, 7.567, 21.304], [0.156, 3.282, 24.852], [5.407, 0.884, 22.829], [3.517, 7.434, 14.264], [3.658, 4.725, 23.324], [1.759, 0.935, 20.659], [5.97, 7.769, 19.619], [7.128, 3.804, 19.408], [3.66, 8.539, 24.846], [9.921, 6.51, 18.559], [3.826, 3.842, 19.084], [0.289, 3.636, 19.335], [5.722, 10.734, 18.828], [3.618, 4.835, 21.154], [5.409, 7.389, 24.426], [5.738, 0.472, 16.334], [3.662, 10.776, 21.021], [0.997, 7.802, 13.95], [7.155, 0.841, 24.786], [3.662, 6.094, 24.798], [5.793, 8.025, 14.829], [1.157, 10.702, 18.834], [0.21, 10.206, 21.252], [3.659, 9.974, 23.31], [6.716, 5.025, 20.921], [3.371, 4.445, 17.117], [7.159, 6.094, 24.804], [8.566, 8.78, 14.619], [8.909, 8.86, 23.036], [8.809, 7.728, 19.558], [9.012, 0.897, 20.844], [5.409, 3.61, 23.032], [0.166, 6.095, 24.807], [1.905, 2.135, 24.418], [0.54, 5.033, 20.824], [5.549, 1.004, 20.754], [7.381, 8.97, 19.17], [7.452, 9.003, 17.203], [0.16, 9.976, 23.312], [0.154, 0.841, 24.787], [8.911, 7.392, 24.432], [2.424, 6.304, 17.451], [7.158, 4.728, 23.329], [1.282, 7.243, 19.047], [3.656, 3.283, 24.847], [0.163, 8.538, 24.846], [8.949, 4.604, 18.926], [7.21, 10.132, 21.05], [5.15, 1.849, 12.314], [0.058, 1.693, 14.007], [7.488, 0.792, 14.384], [5.766, 1.258, 17.632], [10.231, 2.07, 17.985], [4.283, 7.134, 16.675], [0.01, 2.211, 20.788], [0.03, 0.242, 14.245], [1.924, 8.088, 16.181], [5.179, 5.583, 14.956], [5.733, 4.493, 18.126], [4.5, 2.167, 17.587], [7.594, 2.694, 12.786], [5.005, 3.854, 16.149], [6.986, 2.141, 17.836], [1.974, 5.816, 15.346], [3.926, 2.909, 14.727], [4.746, 7.012, 15.247], [7.731, 2.268, 14.295], [10.273, 10.328, 16.787], [10.353, 0.554, 18.105], [0.955, 4.985, 18.012], [2.052, 7.249, 14.872], [6.923, 3.175, 15.166], [10.254, 8.757, 15.49]]}, "run_times": ["melt and quench of 2 cells with the learned potential PET-MAD, 64 runs (171 atoms): 2,041 to 5,690 s each on 4 vCPUs (AMD EPYC, Intel Xeon).", "r²SCAN relaxation, 128 runs (171 atoms): 149 to 889 s each on 16 vCPUs (AMD EPYC, Intel Xeon).", "HSE06 single point, 4 runs (171 atoms): 454 to 640 s each on 16 vCPUs (AMD EPYC, Intel Xeon)."]}